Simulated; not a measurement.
{"formula": "SrAuSi3", "space_group": "I4mm", "property": "sound speeds, the Debye temperature, and rough estimates of the thermal conductivity", "method": {"name": "Christoffel's equation for sound, starting from the crystal as relaxed in r²SCAN+D4", "program": "dft", "run_in": "r²SCAN+D4", "by_quantity": ["Debye temperature, longitudinal speed of sound, transverse speed of sound: r²SCAN+D4, from the elastic constants"], "in_general": "The elastic constants, from strained cells in the ground state's own method, give the speeds and the Debye temperature. Cahill's model gives the conductivity of a glass, and Slack's formula a rough one for the crystal, with no scattering calculated and the anharmonicity guessed from Poisson's ratio. In our test on 51 measured crystals, with r²SCAN's elastic constants, Slack's was typically off by a factor of 2.6, either way. The ground state's own program gives the stresses. Our own scripts fit the elastic constants to them, and apply the published formulas."}, "structure": {"cell": {"a": 4.404, "c": 9.901}, "sites": [["Sr", "2a", 0, 0, 0], ["Au", "2a", 0, 0, 0.3661], ["Si", "2a", 0, 0, 0.6194], ["Si", "4b", 0, 0.5, 0.243]], "relaxed_in": "r²SCAN+D4", "starting_structure": "a calculated one from the Materials Project"}, "values": {"longitudinal_sound_speed_of_a_polycrystal_in_km/s": 4.95, "shear_sound_speed_of_a_polycrystal_in_km/s": 2.74, "Debye_mean_of_the_sound_speeds_in_km/s": 3.04, "highest_sound_speed_in_any_direction_in_km/s": 5.17, "lowest_sound_speed_in_any_direction_in_km/s": 2.38, "acoustic_impedance_of_a_polycrystal_in_MRayl": 31.6, "Debye_temperature_from_the_elastic_constants_in_K": 338, "least_lattice_thermal_conductivity_at_300_K_by_Cahill's_model_in_W/(m_K)": 0.74, "lattice_thermal_conductivity_at_300_K_by_Slack's_formula_in_W/(m_K)": null}, "notes_on_the_results": {"notes": ["Sound, from the elastic constants by the DFT code's r²SCAN+D4: in a polycrystal 4.95 km/s lengthwise and 2.74 in shear, from a bulk modulus of 92.6 GPa, a shear modulus of 47.9 GPa and a density of 6.38 g/cm³. Its acoustic impedance is 31.6 MRayl.", "The three waves' speeds in km/s are 4.70, 3.14 and 2.51 along a; 4.93, 3.14 and 3.14 along c. Over all directions they range from 2.38 to 5.17.", "Debye temperature: 338 K, from a mean speed of 3.04 km/s, which is over the single crystal's directions and weights the slowest waves most.", "Cahill's model gives 0.74 W/(m K) at 300 K for the conductivity that its lattice would have as a glass, which is roughly the least that it could have.", "In r²SCAN+D4 it is a metal, whose electrons carry and scatter heat, so Slack's estimate is left out.", "A scan of these strained cells with the program dftd4 found no sharp step in D4."]}, "run_times": {"this_calculation": ["r²SCAN+D4 relaxation in a fixed cell for the elastic constants, 5 runs (5 atoms, 15×15×15 k-mesh): from 41 s to 1.9 min (both of those: 5 steps) on 16 vCPUs (AMD EPYC), summing to 5.2 min.", "dftd4, D4 dispersion coefficients under strain (5 atoms): 2 s on 4 vCPUs (AMD EPYC).", "Together these used 83 vCPU-minutes."]}}